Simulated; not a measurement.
{"formula": "Cr5Te8", "space_group": "P-3m1", "property": "band gap", "method": {"name": "HSE06, without phonons or spin–orbit coupling", "program": "dft", "known_error": "In our tests HSE06 left no gap in two magnets that are measured to have one of about 1 eV or more."}, "notes": ["The calculation keeps the crystal's symmetry, so it could miss a gap that needs orbitals or charges to order, or atoms to pair.", "The remaining notes are on the crystal's structure and ground state.", "r²SCAN+rVV10 can give a metal moments that are too large, or that the real one lacks, and can choose the wrong order.", "r²SCAN's large moments on Cr made several metals' volumes over 5% too large in our tests."], "values": {"band_gap_eV": 0.0}, "structure": {"cell": {"a": 7.844, "c": 6.18}, "sites": [["Cr", "1a", 0, 0, 0], ["Cr", "1b", 0, 0, 0.5], ["Cr", "3e", 0.5, 0, 0], ["Te", "2d", "1/3", "2/3", 0.2418], ["Te", "6i", 0.1677, 0.8323, 0.7517]], "relaxed_in": "r²SCAN+rVV10", "starting_structure": "a calculated one from the Alexandria database"}, "ground_state": {"method": "r²SCAN+rVV10", "program": "dft", "energy_above_hull_meV_per_atom": 12, "band_gap_eV": 0.0, "band_gap_with_spin_orbit_eV": 0.0, "magnetic_order": "ferromagnetic"}, "notes_on_the_results": {"notes": ["Neither spin has a gap at the Fermi level in HSE06.", "The remaining notes are on the crystal's structure and ground state.", "The crystal lies 12 meV per atom above another structure of this formula, one from the Materials Project in space group C2/m."]}, "run_times": {"this_property": ["HSE06 single point with band energies (13 atoms, 60 k-points, bands at 11 k-points, spin-polarised): 99 s on 16 vCPUs (AMD EPYC).", "HSE06 single point with band energies (13 atoms, 60 k-points, bands at 11 k-points, spin-polarised): 2.2 min on 32 vCPUs (Intel Xeon).", "PBEsol+U single point, 6 runs (13 atoms, 9 k-points, spin-polarised): 9 to 16 s each on 4 vCPUs (Intel Xeon), summing to 76 s.", "PBEsol+U search for the lowest filling of the orbitals (13 atoms, 9 k-points, spin-polarised, light settings): 3.8 min on 4 vCPUs (Intel Xeon).", "Together these used 2.0 vCPU-hours."]}}